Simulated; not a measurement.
{"formula": "MoTe2", "space_group": "R3m", "property": "doping limits", "method": {"name": "r²SCAN+rVV10 supercells of the charged native defects, at one k-point, corrected for their size, and set against HSE06's band edges", "program": "VASP 6.6.1, with our DFT code for the band edges and the permittivity, and pydefect 0.10.1 for the correction", "known_error": "Where two crystals' limits differed by 0.75 eV or more, the one with the lower value had reached the higher measured carrier density in 26 of 26 p-type pairs, mostly against three oxides, and 36 of 47 n-type ones, and in wide gaps the limits can be too hopeful by 0.7 eV or more."}, "notes": ["The limits are from vacancies of Mo and Te; interstitial Mo and Te; the antisites Te on Mo and Mo on Te. Net charges are in brackets, with any spin. With its electrons paired, each is taken at its usual charges, or, if it has none, at growing charges of both signs, up to one that is too great for it, and beyond 4 only as far as its ions' full charges lead. Unpaired electrons are tried where one of those states has a level for them. A listed state needn't be the defect's stable one anywhere in the gap, and at a high charge may include carriers that the host traps beside it. The supercell has 48 atoms, and its images lie 10.8 Å apart. There, at one mean-value k-point, away from Γ, VASP relaxed 72 defect structures with PBEsol, and then, with r²SCAN+rVV10, each defect's best at each charge that it held. A relaxation stops, often at its first step in the second functional, once it is predicted to gain under 4 meV more in the first or 8 meV in the second, and that gain is counted. One that runs out of steps may have up to 50 meV left. The size correction (after Kumagai and Oba) uses a static permittivity of 9 to 20 by axis.", "A limit is the Fermi level at which the first of these native defects costs nothing, and says nothing of whether a dopant dissolves or is shallow.", "The remaining notes are on the crystal's structure and ground state.", "Without spin–orbit coupling, a narrow gap in r²SCAN+rVV10 of a compound of Sb, Te, Hg or Tl can be too wide as well as too narrow."], "values": {"host_band_gap_eV": 1.25, "p_type_limit_above_valence_band_eV": -0.87, "n_type_limit_below_conduction_band_eV": -0.63, "growth_for_these_limits": "the best for each doping"}, "structure": {"cell": {"a": 3.546, "c": 21.336}, "sites": [["Mo", "3a", 0, 0, 0], ["Te", "3a", 0, 0, 0.2494], ["Te", "3a", 0, 0, 0.4174]], "relaxed_in": "r²SCAN+rVV10", "starting_structure": "a calculated one from the Alexandria database"}, "ground_state": {"method": "r²SCAN+rVV10", "program": "our DFT code", "energy_above_hull_meV_per_atom": 0, "magnetic_order": "none"}, "notes_on_the_results": {"notes": ["Aligned by the mean electrostatic potential, HSE06's valence-band top lies 0.22 eV below r²SCAN+rVV10's, and its conduction-band bottom 0.12 eV above r²SCAN+rVV10's, whose gap is 0.91 eV with the supercell's settings. These values leave out spin–orbit coupling, which narrows the ground state's gap by 0.02 eV. The chemical potentials are bounded by the crystal's competing phases, calculated in our DFT code with r²SCAN+rVV10 at 0 K. Any lower form of its own formula is ignored.", "p-type limit: −0.87 eV, counted from the valence-band top into the gap, and so inside the band. Only with the Fermi level there would interstitial Mo (4+, spin 1) cost nothing. This is in the growth that favours p-type doping most, with chemical potentials, counted from the elements at 0 K, of −0.91 eV for Mo and 0.00 eV for Te, in equilibrium with elemental Te.", "In that growth, with the Fermi level at the valence-band top, the formation energies, in the order in which the donors would pin it, are 3.49 eV for interstitial Mo (4+, spin 1), 3.04 eV for interstitial Mo (3+, spin 3/2), 4.11 eV for Te on Mo (4+), 3.47 eV for Te on Mo (3+, spin 1/2), 3.15 eV for Te on Mo (2+), 3.15 eV for interstitial Mo (2+, spin 1), 3.29 eV for the Te vacancy (2+), 4.31 eV for Mo on Te (2+), 2.78 eV for Te on Mo (+, spin 1/2), 2.92 eV for the Te vacancy (+, spin 1/2), 3.54 eV for interstitial Mo (+, spin 1/2) and 4.57 eV for Mo on Te (+, spin 1/2). Where a defect costs more at a greater charge, by these energies it never takes that charge with the Fermi level in the gap. Interstitial Mo (4+, spin 1) has 6 Te at 2.67 to 2.84 Å and 1 Mo at 3.20 Å.", "n-type limit: −0.63 eV, counted from the conduction-band bottom into the gap, and so inside the band. Only with the Fermi level there would the Mo vacancy (5−, spin 1/2) and the Mo vacancy (4−) cost nothing. This is in the growth that favours n-type doping most, with chemical potentials, counted from the elements at 0 K, of −0.22 eV for Mo and −0.34 eV for Te, in equilibrium with solid Mo₃Te₄ from the Materials Project.", "In that growth, with the Fermi level at the conduction-band bottom, the formation energies, in the order in which the acceptors would pin it, are 3.14 eV for the Mo vacancy (5−, spin 1/2), 2.52 eV for the Mo vacancy (4−), 2.35 eV for the Mo vacancy (3−, spin 1/2), 2.36 eV for the Te vacancy (3−, spin 1/2), 4.57 eV for Te on Mo (5−, spin 1/2), 1.84 eV for the Te vacancy (2−, spin 1), 3.83 eV for Te on Mo (4−), 3.20 eV for Te on Mo (3−, spin 1/2), 4.40 eV for Mo on Te (4−), 3.06 eV for Te on Mo (2−), 3.72 eV for Mo on Te (2−), 1.97 eV for the Te vacancy (−, spin 1/2), 4.37 eV for interstitial Te (2−), 3.23 eV for Te on Mo (−, spin 1/2), 3.42 eV for Mo on Te (−, spin 1/2) and 3.96 eV for interstitial Te (−, spin 1/2). Where a defect costs more at a greater charge, by these energies it never takes that charge with the Fermi level in the gap. Around the Mo vacancy (5−, spin 1/2), its 6 nearest Te (at first 2.72 Å away) move by up to 0.1 Å outwards and 0.2 Å inwards.", "Interstitial Mo (5+), Mo on Te (4+) and Mo on Te (3+) are left out, since each doesn't hold that charge here, and takes electrons from the valence band or from distant atoms. Te on Mo (6−) and Mo on Te (3−) are left out, since each doesn't hold that charge here, and gives electrons to the conduction band or to distant atoms. Whether a defect holds a charge was tested only in PBEsol or r²SCAN, so a state that is left out might be held with the Fermi level between r²SCAN's band edge and HSE06's. Both limits lie beyond r²SCAN's own band edges, so such a state could pin the Fermi level sooner. A hole or an electron in a wide orbital that is made of a band's own states is taken to move with that band's edge from r²SCAN to HSE06. The formation energies above include that change, which is 0.43 eV for the Te vacancy (2+), 0.22 eV for the Te vacancy (+, spin 1/2), 0.43 eV for Te on Mo (2+), 0.86 eV for Te on Mo (4+), 0.22 eV for Te on Mo (+, spin 1/2), 0.65 eV for Te on Mo (3+, spin 1/2), 0.12 eV for the Te vacancy (3−, spin 1/2), 0.12 eV for the Mo vacancy (5−, spin 1/2), 0.24 eV for interstitial Te (2−), 0.12 eV for interstitial Te (−, spin 1/2), 0.24 eV for Te on Mo (4−), 0.36 eV for Te on Mo (5−, spin 1/2), 0.24 eV for Mo on Te (2−) and 0.47 eV for Mo on Te (4−). Far inside a band, a charge state that wasn't calculated can form first. So may one that the defect doesn't hold at the band's edge. Such a limit can therefore be too hopeful, by up to about 1 eV."]}, "run_times": {"this_property": ["Our DFT code, r²SCAN single point, 2 runs (3 atoms): 6 s (196 k-points) and 7 s (578 k-points) on 4 vCPUs (AMD EPYC).", "Our DFT code, r²SCAN single point with band energies, 3 runs (3 atoms): from 7 s (196 k-points, bands at 95 k-points) to 7 s (256 k-points, bands at 4 k-points) on 4 vCPUs (AMD EPYC), summing to 21 s.", "Our DFT code, HSE06 single point with band energies (3 atoms, 256 k-points, bands at 4 k-points): 49 s on 16 vCPUs (AMD EPYC).", "Our DFT code, r²SCAN DFPT Γ-point phonons, permittivity and Born charges with their ground state (3 atoms, 338 k-points, further k-points of its own for the field's response): 42 s on 4 vCPUs (AMD EPYC).", "pydefect, finite-size charge corrections, 113 runs: 2 to 8 s each on 4 vCPUs, summing to 4.9 min.", "Its runs, timed or not, include those on the perfect crystal, and any on an element, but not those behind its hull of competing phases."]}}